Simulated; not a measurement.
{"molecule": "SiHFI", "what": "The cross section and rate for the ionisation of fluoroiodosilyl radical by electrons, with its polarisability, in the gas", "formula": "HFISi", "about": "Each species is calculated as one molecule in vacuum, in its lowest form found. Molecules are chosen to fill series, and some have never been made.", "series": ["The ions of SiFIX, in the gas", "The ions of SiHIX, in the gas", "The ions of SiHFX, in the gas", "The ions of SiHₙFI, in the gas", "The ions of SiHFₙI, in the gas", "The ions of SiHFIₙ, in the gas"], "method": {"structure": "The lowest form found of the neutral, a doublet, from starts that the learned potential OrbMol-v2 proposed. It was relaxed in ωB97X-D3(BJ), in PySCF.", "cross_section": "The binary-encounter-Bethe (BEB) model of Kim and Rudd (Phys. Rev. A 50, 3954), a formula with no fitted constant, on the binding and kinetic energies of Hartree–Fock orbitals from PySCF 2.15.1. Those are in def2-TZVP. The level with the largest share (86%) of the orbital that ωB97X-D3(BJ)'s ion lacks is moved to ωB97M-V's vertical ionisation energy, as is any that lies above that, and the others keep Hartree–Fock's energies, which are often too deep. The rates depend strongly on those levels, so they're rougher than the peak. It's the total over all the ions that a collision gives, but leaves out excitation followed by autoionisation. Orbitals of like energies are listed together. Atoms beyond Ne have that basis uncontracted, and SBKJC core potentials, after Huo and Kim (Chem. Phys. Lett. 319, 576). Ionisation from those cores is left out.", "on_G₀W₀'s_levels": "The same sum, on ωB97X-D3(BJ)'s orbitals in that basis, with their binding energies from PySCF's G₀W₀ (density-fitted, by analytic continuation), and with no level moved. Each estimates a band of the photoelectron spectrum, without spin–orbit coupling, though beyond about 20 eV a real band often breaks up into satellites. Levels that DFT puts deeper than 40 eV only keep DFT's energies, and are marked so. A level's make-up is Löwdin's, in the free atoms' orbitals. Each spin has levels of its own, which only roughly stand for the ion's multiplets.", "dipole_and_polarisability": "ωB97M-V without its VV10 term, in PySCF, with all electrons in x2c-TZVPPall and diffuse functions. The polarisability is the electronic part alone, from the dipole in small static fields."}, "checks_against_measurements": ["On 13 measured peak cross sections of main-group molecules (etchants, CO2 and halides of Si, Ga, Ge and Sn), BEB on Hartree–Fock's levels is off by a mean of 1.54 Å² (20.6%), and it misses the limits that were set beforehand (20% in values, 50% in their differences, and 85% of those with the right sign). Its mean signed error is -9.8%, and its largest is 3.71 Å². Its differences between related molecules are 38% off, and 10 of the 11 that are clearly not zero have the right sign. On those 13, BEB on G₀W₀'s levels is off by 22.7%, and misses the limits too. On 7 more (alcohols, oxides of nitrogen and C2H2), which are too few to judge, the two are off by 12.5% and 20.6%, or 16.1% and 19.5% with a rough value for SiMe4.", "The rates, and the cross sections away from the peak, aren't checked.", "On 240 measured photoelectron bands up to 20 eV, of 50 small closed-shell molecules with no metal (matched in order), G₀W₀ is off by a mean of 0.24 eV (1.6%) and at most 1.0 eV, which passes the limit of 3% that was set beforehand. On 58 measured first bands of closed shells, many with heavy atoms, G₀W₀ is off by a mean of 0.15 eV (1.3%) and at most 0.5 eV, which passes the limit of 3% that was set beforehand. Radicals' aren't checked.", "On 16 measured polarisabilities (of hydrides, halides, three metallocenes and OsO4), ωB97M-V is off by a mean of 0.31 Å³ (3.6%), which passes the limit of 6% that was set beforehand, as do its trends. It had no case like this one, so this counts as unchecked."], "vertical_ionisation_energy_eV": {"ωB97M-V": 8.65, "PBE0-D3(BJ)": 8.79, "r²SCAN-D4": 8.78, "B2GP-PLYP-D3(BJ)": 8.69, "CCSD(T)": 8.66}, "Hartree–Fock_orbitals_[binding_eV,kinetic_eV,electrons]": [[9.5, 17.2, 1, "moved to the ionisation energy"], [10.7, 13.3, 3], [11.3, 14.7, 1], [12.5, 17.8, 1], [13.2, 18.3, 1], [16.1, 26.7, 1], [17.0, 33.6, 1], [18.4, 77.8, 2], [18.7, 77.0, 2], [20.7, 64.6, 1], [21.2, 58.3, 1], [25.0, 10.7, 2], [43.6, 102.5, 2], [715.7, 1013.4, 2]], "BEB_cross_section_Å²": {"10 eV": 0.18, "12 eV": 0.834, "15 eV": 2.3, "20 eV": 4.39, "30 eV": 7.13, "50 eV": 8.94, "70 eV": 9.09, "100 eV": 8.57, "200 eV": 6.55, "500 eV": 3.76, "1000 eV": 2.26}, "its_peak": {"eV": 63, "Å²": 9.12}, "BEB_rate_coefficient_for_Maxwellian_electrons_m³_per_s": {"kT = 2 eV": {"value": 4.2e-16, "with_the_methods'_highest_and_lowest_ionisation_energies": [4e-16, 4.2e-16]}, "kT = 3 eV": {"value": 3e-15, "with_the_methods'_highest_and_lowest_ionisation_energies": [2.9e-15, 3e-15]}, "kT = 5 eV": {"value": 1.7e-14, "with_the_methods'_highest_and_lowest_ionisation_energies": [1.6e-14, 1.7e-14]}, "kT = 10 eV": {"value": 7.5e-14, "with_the_methods'_highest_and_lowest_ionisation_energies": [7.4e-14, 7.5e-14]}}, "on_G₀W₀'s_levels": {"G₀W₀_levels_[binding_eV,kinetic_eV,electrons,make-up]": [[9.0, 19.6, 1, "40% Si 3p, 30% I 5p"], [10.5, 14.0, 3, "93% I 5p"], [10.9, 15.4, 1, "80% I 5p"], [12.1, 22.1, 1, "49% I 5p"], [12.6, 23.1, 1, "44% I 5p, 20% H 1s"], [15.1, 46.1, 1, "44% F 2p"], [15.6, 53.5, 1, "54% F 2p"], [16.2, 73.0, 3, "85% F 2p"], [16.5, 63.6, 1, "71% F 2p"], [18.6, 54.6, 1, "58% F 2p"], [18.9, 48.3, 1, "50% F 2p, 25% Si 3s"], [21.8, 10.5, 2, "80% I 5s"], [37.5, 102.8, 2, "87% F 2s"], [674.1, 1012.9, 2, "100% F 1s", "DFT's"]], "BEB_cross_section_Å²": {"10 eV": 0.112, "12 eV": 0.84, "15 eV": 2.36, "20 eV": 4.63, "30 eV": 7.6, "50 eV": 9.54, "70 eV": 9.71, "100 eV": 9.17, "200 eV": 7.03, "500 eV": 4.04, "1000 eV": 2.43}, "its_peak": {"eV": 64, "Å²": 9.74}, "BEB_rate_coefficient_for_Maxwellian_electrons_m³_per_s": {"kT = 2 eV": 4.1e-16, "kT = 3 eV": 3e-15, "kT = 5 eV": 1.7e-14, "kT = 10 eV": 7.9e-14}, "agreement": "Its first level, at 9.01 eV, is 4% above ωB97M-V's vertical ionisation energy without its spin–orbit shift. Its peak is 7% above that on Hartree–Fock's levels, and its rate at kT = 3 eV is 2% above theirs."}, "in_ωB97M-V": {"dipole_moment_D": 1.11, "mean_polarisability_Å³": 9.66}, "atoms_in_ωB97X-D3(BJ)_Å": "Si 0.000 0.000 0.000; H 1.210 0.760 0.417; F -0.743 0.885 -1.112; I 0.682 -2.093 -0.984", "run_times": ["ωB97X-D3(BJ) relaxations of a neutral species, with its vibrations, and its single points in four functionals and with spin–orbit coupling, and its ions at that structure, its Hartree–Fock orbitals and its dipole in small fields, in PySCF (4 atoms): 199 s on 4 vCPUs (AMD EPYC).", "ωB97X-D3(BJ) single points of a neutral and its cation, with the neutral's Hartree–Fock orbitals and G0W0 levels, in PySCF (4 atoms): 26 s on 4 vCPUs (AMD EPYC)."]}